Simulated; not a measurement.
{"material": "amorphous Ta₅₀N₂₈B₂₂", "nominal_atomic_percent": {"B": 22.0, "N": 28.0, "Ta": 50.0}, "how_its_cells_were_made": "The learned potential PET-MAD-S 1.6 cooled 6 melts of about 100 atoms (starting temperature 4400 to 4500 K) at 120 K/ps, with its pressure corrected to DFT's, to 45% of their starting temperature, and then to 300 K in a few ps. VASP, in r²SCAN at one k-point, without spin, then relaxed each glass's atoms and volume at 0 K. Springs keep nitrogen atoms from pairing while a cell is hot, so a real melt might lose that nitrogen as gas. So fast a quench leaves more disorder than a real glass has, and the composition may really crystallise or unmix.", "cell": "Number 3 of 6. One cell's values scatter about the glass's.", "atoms_in_the_cell": {"B": 22, "N": 28, "Ta": 50}, "structure": {"method": "A learned potential's quench, relaxed in r²SCAN by VASP.", "cubic_cell_side_angstrom": 10.68, "positions_angstrom": {"B": [[5.28, 6.14, 6.07], [8.64, 5.18, 3.4], [7.05, 5.75, 6.37], [8.94, 0.13, 2.09], [5.81, 5.2, 0.09], [2.19, 5.1, 4.62], [2.67, 0.98, 1.77], [7.57, 8.32, 10.59], [7.95, 6.04, 2.08], [1.61, 5.14, 8.45], [9.65, 8.12, 4.04], [4.29, 4.0, 8.54], [9.83, 7.96, 7.4], [8.76, 1.57, 0.97], [4.37, 7.1, 3.16], [2.95, 1.52, 0.03], [0.95, 5.96, 5.51], [5.97, 3.29, 4.24], [2.4, 3.77, 3.49], [9.68, 6.49, 8.36], [0.39, 7.08, 4.23], [3.01, 8.09, 2.68]], "N": [[1.67, 10.31, 4.44], [8.11, 1.68, 4.79], [5.65, 2.41, 1.43], [8.07, 8.21, 4.25], [3.85, 1.34, 5.02], [10.3, 0.25, 2.84], [5.4, 0.35, 3.04], [9.84, 0.12, 6.14], [0.34, 2.79, 5.34], [0.32, 4.76, 1.58], [2.69, 1.59, 7.49], [1.29, 8.81, 9.18], [4.09, 7.52, 9.34], [4.07, 10.14, 8.01], [2.16, 8.58, 6.52], [1.35, 6.77, 0.33], [7.93, 2.49, 8.59], [0.65, 1.06, 9.22], [0.91, 9.39, 0.87], [6.03, 8.21, 7.74], [8.15, 10.28, 8.34], [4.8, 8.97, 0.76], [5.92, 1.72, 7.02], [6.11, 0.62, 9.93], [3.06, 4.72, 0.97], [7.16, 10.26, 5.81], [4.39, 9.11, 5.28], [8.89, 4.2, 10.2]], "Ta": [[4.33, 3.4, 0.19], [5.71, 7.23, 1.33], [0.13, 5.24, 10.04], [0.11, 4.33, 7.0], [5.9, 1.06, 5.08], [0.31, 0.66, 0.84], [2.21, 5.99, 2.26], [4.8, 0.42, 1.02], [5.67, 6.05, 8.51], [0.17, 4.32, 3.91], [3.56, 10.08, 3.52], [2.71, 8.44, 0.36], [8.06, 1.22, 6.96], [8.69, 10.33, 4.39], [0.87, 9.05, 2.88], [4.76, 1.56, 8.65], [1.2, 1.53, 3.49], [2.6, 2.88, 5.61], [2.34, 10.64, 9.09], [8.23, 4.51, 8.02], [9.85, 2.43, 9.47], [9.15, 3.74, 1.59], [5.22, 9.25, 9.47], [3.1, 5.78, 9.94], [8.14, 3.68, 5.01], [8.14, 8.47, 2.09], [2.94, 10.58, 6.28], [8.01, 10.47, 10.42], [7.93, 6.06, 10.49], [4.34, 4.99, 4.11], [9.32, 6.47, 5.78], [6.47, 4.3, 2.17], [10.12, 6.56, 2.07], [1.18, 7.22, 7.78], [7.9, 8.18, 8.39], [4.02, 7.99, 7.21], [4.17, 2.29, 3.12], [10.2, 10.06, 8.4], [7.1, 2.7, 10.41], [3.19, 5.24, 6.86], [0.55, 1.46, 6.89], [6.32, 8.49, 5.68], [2.76, 7.38, 4.82], [2.05, 3.01, 8.9], [7.16, 1.6, 2.74], [5.7, 3.78, 6.52], [1.62, 3.19, 1.27], [0.35, 9.13, 5.78], [6.72, 6.39, 4.05], [10.29, 8.16, 10.43]]}}, "density": {"method": "The volume that VASP's r²SCAN gave after the learned potential's quench.", "known_error": "Against 31 measured amorphous metals it was 3% high on average, and its root-mean-square error in a change was 9%.", "g_per_cm3": 13.2}, "resistivity": {"method": "Calculated by the Kubo–Greenwood formula, in r²SCAN without spin, by our plane-wave PAW DFT code, at 500 eV on a shifted 3×3×3 mesh. The formula's delta function is broadened to a half-width of 0.1 eV at 1/e of its height. The conductivity is averaged over the axes. The structure is VASP's relaxed one, with no thermal motion, so the temperature enters only by the Fermi function. Spin–orbit coupling, localisation beyond the cell, and a real sample's impurities, voids and surfaces are left out.", "known_error": "It narrowly missed our bar on 93 measured amorphous metals with under 40% of Mn, Fe and Co. It was about 10% low on average, and the root-mean-square error of the logarithm was 26% (32% among films), against 53% for one constant. By a split made afterwards, the 71 that are based on transition metals give 21% against 28%, with 83% of clearly different pairs in the right order, where our bar is 85%. All ten that measure over 300 µΩ cm came out at 0.4 to 0.7 of that. Only one of the 93 held nitrogen, and none was a boride or phosphide of an early transition metal.", "cautions": ["Some of these results are doubtful; see the notes after them."], "at_300_k_microohm_cm": 306.0, "at_other_broadenings_microohm_cm": {"0.05 eV": 409.0, "0.2 eV": 254.0, "0.4 eV": 238.0}, "notes_on_the_results": {"cautions": ["In this cell, the program found no broadening at which the conductivity is level at 300 K.", "Halving or doubling the broadening changes it by over a fifth, so it isn't converged.", "The ten checked alloys that were calculated at over 200 µΩ cm came out at 0.5 to 1.4 of their measured values, and mostly too low."]}}, "density_of_states": {"method": "Our sums over the same levels, in r²SCAN without spin, by our plane-wave PAW DFT code, each broadened by exp(−x²/s²) with s = 0.15 eV, and counting both spins.", "known_error": "It wasn't checked against measurements. A measured Sommerfeld coefficient is larger than the bare one, by the electrons' coupling to vibrations and spins.", "at_the_fermi_level_per_ev_and_atom": 0.3}, "run_times": ["r²SCAN ground state and Kubo–Greenwood sums in our DFT code (100 atoms): 134 s on 16 vCPUs (AMD EPYC)."]}